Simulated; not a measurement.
{"formula": "CsAu3Se2", "space_group": "P-3m1", "property": "orbital make-up of the electronic states", "method": {"name": "r²SCAN+rVV10, with Löwdin's projections of the states", "program": "our DFT code", "known_error": "In our tests on 61 crystals, our DFT code and VASP agreed within 0.05 eV on a centre and 1 point on a share nine times in ten, but another choice of orbitals often changes a share by 10 to 60% of itself, and typically moves a centre by 0.1 eV, or by 0.3 for an early metal's d and 0.7 for a metal's p."}, "notes": ["Our DFT code projects the states on free atoms' orbitals, made orthogonal by Löwdin's method, and our own script averages over energy, so counts and shares are approximate.", "A shell's centre is the mean energy of the middle 80% of its filled states, over all its element's atoms, and its marks are the means around their 10% and 90% points. Its count includes its share of the bonds, so a formally empty shell has one too.", "Energies are from the valence-band top, and states are counted down to −12 eV, or −17 for Cs 5p and Se 4p. A shell may have gaps between its marks, so its centre is a mean and needn't be a level. Weight in a distant band can pull a mark far out, and the centre too.", "The shares of the highest filled and the lowest empty state are means over any states that are degenerate with them. Those within 0.3 eV can differ, since a flatter band nearby can outweigh that state.", "The empty d shell of Cs isn't projected on, so the other atoms' shares take in part of that weight.", "These states are calculated without spin–orbit coupling, which would split Au 5d, Cs 5p and Se 4p.", "The remaining notes are on the crystal's structure and ground state.", "The gap in r²SCAN+rVV10 is typically 20 to 30% too narrow, by our tests.", "With spin–orbit coupling a gap in r²SCAN+rVV10 is usually too narrow, so it needn't be nearer the real one than the gap without."], "caution": "Some of these results are doubtful; see the notes after them.", "structure": {"cell": {"a": 6.282, "c": 5.144}, "sites": [["Cs", "1a", 0, 0, 0], ["Au", "3f", 0.5, 0, 0.5], ["Se", "2d", "1/3", "2/3", 0.1796]], "relaxed_in": "r²SCAN+rVV10", "starting_structure": "a measured one from the Crystallography Open Database"}, "values": {"filled_shells": {"Cs 5p": {"electrons_per_atom": 6.0, "centre_eV": -8.5, "lower_mark_eV": -8.6, "upper_mark_eV": -8.2}, "Au 5d": {"electrons_per_atom": 9.6, "centre_eV": -3.29, "lower_mark_eV": -5.0, "upper_mark_eV": -1.8}, "Se 4p": {"electrons_per_atom": 4.6, "centre_eV": -3.13, "lower_mark_eV": -5.8, "upper_mark_eV": -0.9}}, "shares_within_0.3_eV_of_the_valence_band_top_percent": {"Au 5d": 45, "Se 4p": 30, "the rest": 25}, "shares_within_0.3_eV_of_the_conduction_band_bottom_percent": {"Se 4p": 7, "Au 5d": 3, "the rest": 90}, "shares_of_the_highest_filled_state_percent": {"Au 5d": 46, "Se 4p": 28, "the rest": 26}, "shares_of_the_lowest_empty_state_percent": {"Se 4p": 5, "Au 5d": 2, "the rest": 93}}, "ground_state": {"method": "r²SCAN+rVV10", "program": "our DFT code", "energy_above_hull_meV_per_atom": 0, "magnetic_order": "none"}, "repeats": [{"of": "the analysis of the shells", "report": ["Our own script projected VASP's r²SCAN+rVV10 states of our DFT code's structure on free atoms' orbitals, made orthogonal by Löwdin's method, so counts and shares are approximate.", "Filled states per atom, of the shells that this analysis covers, with their centre, and in brackets their mean energies around the 10% and the 90% mark: Cs 5p, 6.0 electrons at −8.48 eV (−8.56 to −8.18); Au 5d, 9.7 electrons at −3.30 eV (−5.01 to −1.83); Se 4p, 4.6 electrons at −3.10 eV (−5.78 to −0.84).", "Energies are from the valence-band top, and states are counted down to −12 eV, or −17 for Cs 5p and Se 4p. A shell may have gaps between its marks, and a little weight in a distant band can pull either one far out.", "The highest energy at which Cs 5p holds most of the states is −8.35 eV, and the next band begins 2.25 eV above that."]}, {"of": "the analysis of the band edges", "report": ["Our own script projected VASP's r²SCAN+rVV10 states of our DFT code's structure on free atoms' orbitals, made orthogonal by Löwdin's method, so counts and shares are approximate.", "States within 0.3 eV of the valence-band top: 44% Au 5d, 31% Se 4p and 25% in other orbitals. The highest filled state itself is 45% Au 5d, 29% Se 4p and 26% in other orbitals.", "States within 0.3 eV of the conduction-band bottom: 8% Se 4p, 3% Au 5d and 90% in other orbitals. The lowest empty state itself is 6% Se 4p, 2% Au 5d and 93% in other orbitals.", "The analysis covers only Au 5d and Se 4p, so any other shell, such as the s of Cs and Au, counts among the other orbitals, however large its part."]}], "notes_on_the_results": {"notes": ["The highest energy at which Cs 5p holds most of the states is −8.40 eV, and the next band begins 2.25 eV above that.", "The rest of the states lies in shells that aren't named, such as most elements' outer s, or in no orbital, as between the atoms. At the conduction-band bottom it is so large that the named shells are a poor description. Most metals' empty p shells aren't projected on, so their neighbours' counts and shares take in part of that weight."]}, "run_times": {"this_property": ["Our DFT code, r²SCAN+rVV10 single point with density of states (6 atoms, 5×5×5 k-mesh, 1,100-point k-mesh for the density of states): 9 s on 16 vCPUs (AMD EPYC)."]}}